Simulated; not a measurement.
{"formula": "Ni2RhPdSi2", "space_group": "P4mm", "property": "relaxed structure and formation energy", "method": {"name": "r²SCAN", "program": "dft", "known_error": "On alloys and other crystals with few anions or none in our tests, it missed measured formation enthalpies by 0.05 eV per atom and volumes by 1.5% on average. Its competing phases and elements may have used any of our builds. Put on one zero, their energies agreed within 0.13 meV per atom in nine of ten, but about one magnetic run in fifty ended in another state."}, "notes": ["A learned potential took the relaxation's first steps, and DFT finished it. No distortion of lower symmetry was looked for, except any that an order of spins or orbitals brings, so the crystal may be unstable against one.", "The hull is built from a list of measured and predicted phases of these elements, in the same method. Most of those were relaxed by a learned potential and then loosely by DFT, which in a few left the potential's cell as it was.", "In our tests the cohesive energies of 22 transition metals missed by 0.4 eV per atom on average, and a compound carries its elements' errors in proportion.", "The states at the Fermi level are averaged over about 0.1 eV.", "A label such as Si1 counts that element's sites, in the structure's order.", "Our list of phases has no other structure of this formula, so none was compared."], "structure": {"cell": {"a": 3.48, "c": 6.075}, "sites": [["Ni", "2c", 0.5, 0, 0], ["Rh", "1a", 0, 0, 0.3625], ["Pd", "1b", 0.5, 0.5, 0.6381], ["Si", "1a", 0, 0, 0.7521], ["Si", "1b", 0.5, 0.5, 0.2473]], "relaxed_in": "r²SCAN", "before_relaxation": {"source": "a calculated one from the Open Quantum Materials Database", "space_group": "P4mm", "cell": {"a": 3.51, "c": 6.132}, "sites": [["Ni", "2c", 0.5, 0, 0], ["Rh", "1a", 0, 0, 0.3625], ["Pd", "1b", 0.5, 0.5, 0.6377], ["Si", "1a", 0, 0, 0.7515], ["Si", "1b", 0.5, 0.5, 0.2474]]}}, "values": {"formation_energy_eV_per_atom": -0.691, "energy_above_hull_meV_per_atom": 0, "cohesive_energy_eV_per_atom": 5.39, "band_gap_eV": 0.0, "states_at_fermi_level_per_eV_per_atom": 0.32, "unenhanced_sommerfeld_coefficient_mJ_per_K2_per_mol_of_atoms": 0.75, "density_g_per_cm3": 8.64, "volume_Å3_per_atom": 12.26, "magnetic_order": "none", "dimensions_of_bonding": 3, "is_polar": true, "nearest_neighbours_Å": {"Ni–Si": 2.3, "Pd–Si": 2.37, "Rh–Si": 2.37}, "neighbours": {"Ni": "4 Si at 2.30 Å, 4 Ni at 2.46 Å, 2 Pd at 2.80 Å and 2 Rh at 2.81 Å [cuboctahedron]", "Rh": "5 Si (1 at 2.37 and 4 at 2.56 Å), 4 Ni at 2.81 Å and 4 Pd at 2.98 Å", "Pd": "5 Si (1 at 2.37 and 4 at 2.56 Å), 4 Ni at 2.80 Å and 4 Rh at 2.98 Å", "Si1": "4 Ni at 2.30 Å, 1 Rh at 2.37 Å and 4 Pd at 2.56 Å", "Si2": "4 Ni at 2.30 Å, 1 Pd at 2.37 Å and 4 Rh at 2.56 Å"}, "shortest_distances_of_other_pairs_Å": {"Rh–Rh": 3.48, "Pd–Pd": 3.48, "Si–Si": 3.48}, "lowest_mixture_of_other_formulas": [{"formula": "NiPdSi", "space_group": "P4/nmm", "share_of_atoms": 0.5, "formation_energy_eV_per_atom": -0.648, "structure_is_by_analogy": true}, {"formula": "NiRhSi", "space_group": "Pnma", "share_of_atoms": 0.5, "formation_energy_eV_per_atom": -0.722, "structure_is_by_analogy": true}], "energy_above_that_mixture_meV_per_atom": -6}, "notes_on_the_results": {"notes": ["The formation energy is relative to ferromagnetic fcc Ni, fcc Rh, fcc Pd (ferromagnetic in r²SCAN, unlike the real metal; the moments lower that metal by about 10 meV per Pd atom) and diamond Si.", "The relaxed crystal is itself among the listed phases, one from OQMD.", "No lower state came from starting with parallel spins."]}, "run_times": {"relaxation_and_ground_state": ["The learned potential PET-OMat, first guess at the structure, which DFT may not use (6 atoms): 11 s on 4 vCPUs (AMD EPYC).", "r²SCAN single point, 5 runs (6 atoms): from 10 s (392 k-points, light settings) to 19 s (1,152 k-points) on 4 vCPUs, summing to 65 s.", "r²SCAN relaxation (6 atoms, 486 k-points, 5 steps): 15 s on 4 vCPUs (AMD EPYC).", "r²SCAN single point with band energies (6 atoms, 576 k-points, bands at 269 k-points): 23 s on 4 vCPUs (AMD EPYC).", "Together these used 7.6 vCPU-minutes."]}}